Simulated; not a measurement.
{"formula": "Ba3Ta6Si4O26", "space_group": "P-62m", "property": "dielectric response", "method": {"name": "r²SCAN perturbation theory, at 0 K", "program": "dft", "known_error": "In our tests against measurements, in r²SCAN, electronic permittivities under 5, in transition metals' compounds, were typically 10% off (4 crystals), and static ones over 40 were from 6 to 130% too high, the largest worst (8, mostly measured at room temperature)."}, "notes": ["The indices and the reflectance, at normal incidence, hold well below the gap and above the vibrations, and the polarisability is by Clausius and Mossotti's relation. A single permittivity is a mean over directions, and the single index and the reflectance follow from the mean electronic permittivity. The principal indices are listed lowest first, and the birefringence is their spread.", "Tensors have x along a and y in the plane of a and b, and a Born tensor is that of the atom at its site's listed position, with a row for each direction of the field. An element's sites are numbered in the structure's order.", "The listed frequencies are harmonic, at Γ and transverse, with each degenerate set given once. Stability away from Γ wasn't calculated.", "The static permittivity is for a cell that keeps its shape, so it leaves out any part from a piezoelectric strain.", "The values leave out spin–orbit coupling.", "The remaining notes are on the crystal's structure and ground state.", "In a wide-gap oxide of Ti, V, Nb, Ta, Mo or W, the gap in r²SCAN is typically 0 to 15% below the measured edge of absorption, by our tests."], "structure": {"cell": {"a": 9.034, "c": 7.737}, "sites": [["Ba", "3f", 0.3972, 0, 0], ["Ta", "6i", 0.7618, 0, 0.256], ["Si", "4h", "1/3", "2/3", 0.2933], ["O", "2d", "1/3", "2/3", 0.5], ["O", "3f", 0.773, 0, 0], ["O", "3g", 0.7197, 0, 0.5], ["O", "6i", 0.1786, 0, 0.2676], ["O", "12l", 0.1826, 0.6948, 0.2151]], "relaxed_in": "r²SCAN", "starting_structure": "a measured one from the Crystallography Open Database"}, "values": {"static_permittivity": 55.4, "electronic_permittivity": 3.83, "ionic_permittivity": 51.6, "refractive_index": 1.96, "principal_refractive_indices": [1.909, 1.909, 2.047], "birefringence": 0.138, "reflectance_below_the_gap": 0.105, "electronic_polarisability_Å3_per_formula_unit": 63.3, "static_permittivity_tensor": [[20.6, 0, 0], [0, 20.6, 0], [0, 0, 125]], "electronic_permittivity_tensor": [[3.64, 0, 0], [0, 3.64, 0], [0, 0, 4.19]], "born_charges_e": [{"site": "Ba", "mean": 2.72, "tensor": [[3.36, 0, 0], [0, 2.36, 0], [0, 0, 2.45]]}, {"site": "Ta", "mean": 7.3, "tensor": [[7.02, 0, 0.63], [0, 6.0, 0], [-0.83, 0, 8.89]]}, {"site": "Si", "mean": 3.93, "tensor": [[4.14, 0.41, 0], [-0.41, 4.14, 0], [0, 0, 3.51]]}, {"site": "O1", "mean": -2.03, "tensor": [[-1.31, -0.12, 0], [0.12, -1.31, 0], [0, 0, -3.48]]}, {"site": "O2", "mean": -3.04, "tensor": [[-1.33, 0, 0], [0, -1.47, 0], [0, 0, -6.33]]}, {"site": "O3", "mean": -3.09, "tensor": [[-1.2, 0, 0], [0, -0.96, 0], [0, 0, -7.13]]}, {"site": "O4", "mean": -2.59, "tensor": [[-1.49, 0, 0.22], [0, -4.86, 0], [0.14, 0, -1.41]]}, {"site": "O5", "mean": -2.48, "tensor": [[-3.96, 0.54, -0.08], [0.93, -1.89, -0.09], [-0.2, 0.01, -1.58]]}], "infrared_active_frequencies_cm-1": [63, 80, 91, 97, 135, 139, 151, 185, 203, 232, 242, 251, 269, 278, 294, 308, 313, 362, 386, 412, 422, 430, 481, 517, 539, 550, 753, 859, 919, 987, 1030, 1196], "permittivity_that_each_adds": [31.8, 2.87, 0.91, 0.06, 0.31, 5.75, 0.94, 0.01, 0.2, 2.94, 0.31, 0.45, 0.0, 0.74, 0.92, 0.56, 0.07, 0.03, 0.19, 0.0, 0.01, 0.0, 0.93, 0.03, 0.49, 0.02, 0.69, 0.0, 0.21, 0.01, 0.04, 0.05], "other_optical_frequencies_cm-1": [34, 80, 81, 83, 89, 125, 128, 156, 157, 158, 162, 186, 193, 231, 233, 244, 247, 272, 282, 286, 302, 319, 369, 378, 393, 406, 421, 431, 496, 497, 509, 524, 620, 623, 638, 726, 740, 836, 912, 931, 1002, 1021, 1025, 1188], "highest_polar_longitudinal_frequency_cm-1": 1233}, "ground_state": {"method": "r²SCAN", "program": "dft", "energy_above_hull_meV_per_atom": 0, "magnetic_order": "none"}, "notes_on_the_results": {"notes": ["Of the 51.6 that the ions add to the mean permittivity, 31.8 comes from the vibration at 63 cm⁻¹ (kinetic energy 47% Ta, 23% Ba and 22% O) and 5.75 from that at 139 cm⁻¹ (56% Ba and 35% O). The polar vibrations' mean frequency, weighted by what each adds and taken over inverse squares, is 76 cm⁻¹.", "The lowest optical vibration's kinetic energy is 99% Ta, and the highest one's 82% O and 18% Si."]}, "run_times": {"this_property": ["r²SCAN DFPT Γ-point phonons, permittivity and Born charges with their ground state (39 atoms, 3×3×3 k-mesh, further k-points of its own for the field's response): 3.0 min on 16 vCPUs (AMD EPYC)."]}}